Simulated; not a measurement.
{"formula": "Cs2TlGa3F12", "space_group": "R-3m", "property": "spin–orbit splittings at the band edges", "method": {"name": "r²SCAN with spin–orbit coupling", "program": "dft", "known_error": "In our tests on 11 semiconductors with no atom heavier than tellurium, r²SCAN's split-off energies were typically 5% under the measured ones (in Carrier and Wei, arXiv:cond-mat/0403409), while its gaps are usually too narrow, and its spin splittings have had only one test against measurement (Sakano et al., arXiv:1205.3005)."}, "notes": ["The bands, and so the gap, were made self-consistent with spin–orbit coupling, with no atom moved.", "The crystal has an inversion, which with time reversal keeps every level twofold, so no band's spins are split.", "Coordinates of k are in the reciprocal axes of the conventional cell.", "The remaining notes are on the crystal's structure and ground state.", "Without spin–orbit coupling, the gap in r²SCAN of a halide of Tl or Pb is typically about 10% too narrow.", "With spin–orbit coupling a gap in r²SCAN is usually too narrow, so it needn't be nearer the real one than the gap without."], "values": {"r²SCAN_gap_without_the_coupling_eV": 5.31, "r²SCAN_gap_with_the_coupling_eV": 5.2, "valence_top_at": "near k = (0.33, 0.38, 0.21)", "conduction_bottom_at": "zone-boundary point k = (0, 0, 1.5)", "valence_spin_splitting_meV": 0, "valence_spin_splitting_coefficient_α_eV_Å": 0, "conduction_spin_splitting_meV": 0, "conduction_spin_splitting_coefficient_α_eV_Å": 0}, "structure": {"cell": {"a": 7.369, "c": 18.931}, "sites": [["Cs", "6c", 0, 0, 0.3848], ["Tl", "3a", 0, 0, 0], ["Ga", "9d", 0.5, 0, 0.5], ["F", "18h", 0.1269, 0.8731, 0.1542], ["F", "18h", 0.1454, 0.8546, 0.738]], "relaxed_in": "r²SCAN", "starting_structure": "a calculated one from the Alexandria database"}, "ground_state": {"method": "r²SCAN", "program": "dft", "energy_above_hull_meV_per_atom": 0, "magnetic_order": "none"}, "notes_on_the_results": {"notes": ["Without the coupling, neither edge is a threefold level that lies clear of the other bands, so no split-off energy is given."]}, "run_times": {"this_property": ["r²SCAN+SOC single point with band energies (18 atoms, 3×3×3 k-mesh, with a search for the band edges over many further k-points): 11 s on 16 vCPUs (Intel Xeon)."]}}